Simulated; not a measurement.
{"formula": "RbO2", "space_group": "Immm", "property": "a calculation that gave no result", "of": {"calculation": "magnetocrystalline anisotropy", "settings": {"functional": "r2SCAN", "self-consistent": false}}, "method": {"name": "magnetocrystalline anisotropy, for the crystal as relaxed in r²SCAN", "program": "dft"}, "notes": ["The remaining notes are on the crystal's structure and ground state.", "Where the moments lie on non-metals, the gap in r²SCAN can be far narrower than a hybrid functional's.", "r²SCAN can choose the wrong magnetic order, or give one to a crystal that really has none."], "caution": "The crystal's structure or ground state is in some doubt; see the notes after the results.", "structure": {"cell": {"a": 3.895, "b": 4.317, "c": 7.002}, "sites": [["Rb", "2a", 0, 0, 0], ["O", "4i", 0, 0, 0.4049]], "relaxed_in": "r²SCAN", "starting_structure": "a measured one from the Crystallography Open Database"}, "ground_state": {"method": "r²SCAN", "program": "dft", "energy_above_hull_meV_per_atom": 0, "magnetic_order": "ferromagnetic", "kind_of_order_is_decided_in_this_method": false}, "notes_on_the_results": {"notes": ["The anisotropy is not settled, since second variation couldn't be solved, and self-consistent runs alone aren't made for an order of so low a symmetry. The finest k-mesh has 147 points, with a smearing of 0.05 eV.", "The remaining notes are on the crystal's structure and ground state.", "Its volume ends 8% smaller than in the measured structure from which it began, which is beyond the usual error.", "The crystal's relaxation began in space group I4/mmm with 3 atoms in the primitive cell, and didn't keep that symmetry.", "The magnetic order is undecided, since an order that lay near or below parallel spins in rougher runs has no final run on this structure.", "The gap depends on the magnetic order: on the k-points of the final runs in r²SCAN, an order with opposed spins at +2.9 meV per O has a gap about 0.3 eV wider than the given order's."]}, "run_times": {"this_calculation": ["r²SCAN single point with force-theorem magnetic anisotropy, stopped by an error (6 atoms, 147 k-points, spin-polarised): 16 s on 16 vCPUs (AMD EPYC).", "r²SCAN single point (6 atoms, 147 k-points, spin-polarised): 10 s on 4 vCPUs (AMD EPYC).", "pymatgen, Ewald sums of magnetic dipoles: 1 s on 4 vCPUs (AMD EPYC).", "Together these used 5.0 vCPU-minutes."]}}